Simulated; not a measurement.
{"formula": "Sn4BiSbTe2", "space_group": "P2/m", "property": "orbital make-up of the electronic states", "method": {"name": "r²SCAN+rVV10, with Löwdin's projections of the states", "program": "our DFT code", "known_error": "In our tests on 61 crystals, our DFT code and VASP agreed within 0.05 eV on a centre and 1 point on a share nine times in ten, but another choice of orbitals often changes a share by 10 to 60% of itself, and typically moves a centre by 0.1 eV, or by 0.3 for an early metal's d and 0.7 for a metal's p."}, "notes": ["Our DFT code projects the states on free atoms' orbitals, made orthogonal by Löwdin's method, and our own script averages over energy, so counts and shares are approximate.", "A shell's centre is the mean energy of the middle 80% of its filled states, over all its element's atoms, and its marks are the means around their 10% and 90% points. Its count includes its share of the bonds, so a formally empty shell has one too.", "Energies are from the Fermi level, and states are counted down to −17 eV. A shell may have gaps between its marks, so its centre is a mean and needn't be a level. Weight in a distant band can pull a mark far out, and the centre too.", "Densities of states are of both spins, and are converged to about 5%, except beside narrow peaks and in dips. Those at the Fermi level are averaged over about 0.1 eV, so beside a steep edge they take in its tail.", "The rest of the states lies in shells that aren't named, such as most elements' outer s, or in no orbital, as between the atoms.", "These states are calculated without spin–orbit coupling, which would split Bi 6p, Sb 5p, Sn 5p and Te 5p."], "structure": {"cell": {"a": 7.658, "b": 4.343, "c": 7.719, "beta": 109.2}, "sites": [["Sn", "2m", 0.2566, 0, 0.7606], ["Sn", "2n", 0.253, 0.5, 0.242], ["Bi", "1a", 0, 0, 0], ["Sb", "1e", 0.5, 0.5, 0], ["Te", "1f", 0, 0.5, 0.5], ["Te", "1g", 0.5, 0, 0.5]], "relaxed_in": "r²SCAN+rVV10", "starting_structure": "a calculated one from the Alexandria database"}, "values": {"filled_shells": {"Sn 5s": {"electrons_per_atom": 1.7, "centre_eV": -6.57, "lower_mark_eV": -9.9, "upper_mark_eV": -1.5}, "Sn 5p": {"electrons_per_atom": 2.2, "centre_eV": null, "lower_mark_eV": null, "upper_mark_eV": -0.8}, "Bi 6s": {"electrons_per_atom": 1.7, "centre_eV": -10.88, "lower_mark_eV": -12.1, "upper_mark_eV": -5.8}, "Bi 6p": {"electrons_per_atom": 3.3, "centre_eV": -2.75, "lower_mark_eV": -7.3, "upper_mark_eV": -0.5}, "Sb 5s": {"electrons_per_atom": 1.6, "centre_eV": -9.21, "lower_mark_eV": -10.6, "upper_mark_eV": -4.6}, "Sb 5p": {"electrons_per_atom": 3.4, "centre_eV": -2.85, "lower_mark_eV": -7.3, "upper_mark_eV": -0.6}, "Te 5s": {"electrons_per_atom": 1.8, "centre_eV": -11.49, "lower_mark_eV": -12.5, "upper_mark_eV": -6.9}, "Te 5p": {"electrons_per_atom": 4.2, "centre_eV": -3.08, "lower_mark_eV": -6.5, "upper_mark_eV": -0.9}}, "states_at_the_fermi_level_per_eV_per_atom": 0.58, "mean_states_per_eV_per_atom_in_ranges_from_the_fermi_level": {"−1.5 to 0 eV": 0.53, "−0.3 to 0 eV": 0.53, "0 to 0.3 eV": 0.53, "0 to 1.5 eV": 0.35}, "shares_at_the_fermi_level_percent": {"Te 5p": 25, "Sn 5p": 24, "Sn 5s": 18, "Bi 6p": 16, "Sb 5p": 13, "Te 5s": 1, "Sb 5s": 1, "the rest": 3}, "states_at_the_fermi_level_per_eV_per_atom_of_its_element": {"Sn 5s": 0.21, "Sn 5p": 0.28, "Bi 6s": 0.018, "Bi 6p": 0.75, "Sb 5s": 0.024, "Sb 5p": 0.6, "Te 5s": 0.025, "Te 5p": 0.58}}, "ground_state": {"method": "r²SCAN+rVV10", "program": "our DFT code", "energy_above_hull_meV_per_atom": 63, "magnetic_order": "none"}, "notes_on_the_results": {"notes": ["Part of Sn 5p lies far down, among the s bands, which pull its lower mark down to −10.3 eV, and can pull its centre too, which comes out at −3.48 eV, so neither is given as a value.", "Within 1.5 eV of the Fermi level the density of states, per eV and atom and averaged over about 0.1 eV, is highest (0.73) at +1.45 eV. Within 1.5 eV of the Fermi level it is lowest (0.050) at +0.80 eV."]}, "run_times": {"this_property": ["Our DFT code, r²SCAN+rVV10 single point with density of states (8 atoms, 200 k-points, 1,215-point k-mesh for the density of states): 46 s on 16 vCPUs (AMD EPYC)."]}}